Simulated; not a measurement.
{"formula": "Cu3Ge", "space_group": "Pmmn", "property": "pair of antisites", "of": {"defect": "Cu and Ge on each other's sites", "charge": 0}, "method": {"name": "r²SCAN supercell, relaxed in a fixed cell", "program": "dft", "known_error": "It wasn't checked against measurement; in seven tests a larger cell changed it by up to 0.34 eV, and may change it by more where the two atoms aren't neighbours or leave their sites."}, "notes": ["Two nearby atoms of unlike elements, from among Cu and Ge, were exchanged in a supercell of 64 atoms that repeats every 9.8 Å, and all atoms were relaxed in the fixed cell.", "An element's sites are numbered in the order in which the structure lists them."], "values": {"energy_to_exchange_two_nearby_atoms_eV": 0.76}, "structure": {"origin_choice": 2, "cell": {"a": 4.166, "b": 5.251, "c": 4.522}, "sites": [["Cu", "2a", 0.25, 0.25, 0.1644], ["Cu", "4e", 0.25, 0.0013, 0.6639], ["Ge", "2b", 0.25, 0.75, 0.1757]], "relaxed_in": "r²SCAN", "starting_structure": "a calculated one from the Materials Project"}, "ground_state": {"method": "r²SCAN", "program": "dft", "energy_above_hull_meV_per_atom": 15, "magnetic_order": "none"}, "notes_on_the_results": {"notes": ["The cheapest pair is Cu2–Ge (2.56 Å), whose exchange takes 0.76 eV.", "The mean distance to the atoms that were nearest to each site goes from 2.59 to 2.63 Å with Ge on Cu2's site and from 2.60 to 2.57 Å with Cu on Ge's site.", "A learned potential (PET-OMat) gave DFT its first guesses, and found no other low minimum by pushing the atoms around this pair, leaving aside any in which it goes back. Also relaxed: Cu1–Ge (2.63 Å), 0.08 eV higher; Cu1–Ge (2.59 Å), 0.09 eV higher; Cu2–Ge (2.66 Å), 0.12 eV higher."]}, "run_times": {"this_property": ["The learned potential PET-OMat, relaxations of a supercell with an antisite pair (64 atoms, 4 defect positions): 25 s on 16 vCPUs (AMD EPYC).", "r²SCAN relaxation in a fixed cell, 5 runs (64 atoms, 3×3×3 k-mesh, 4 steps): 7.8 to 16 min each on 16 vCPUs, summing to 57 min.", "r²SCAN single point, 12 runs: from 15 s (8 atoms, 1,728 k-points) to 69 min (64 atoms, 6×6×6 k-mesh) on 16 vCPUs, summing to 3.8 h.", "r²SCAN single point (8 atoms, 216 k-points): 15 s on 4 vCPUs (Intel Xeon).", "r²SCAN single point (64 atoms, 6×6×6 k-mesh): 16 min on 32 vCPUs (AMD EPYC).", "Together these used 85 vCPU-hours.", "Its runs, timed or not, include those on the perfect crystal."]}}